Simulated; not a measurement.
{"material": "amorphous SiO₂/largely crystalline HfO₂ with an oxide layer of 75% Tb and 25% Sc", "family": "dipole layers between amorphous silica and largely crystalline hafnia", "design": {"dopant": "Sc", "codopant": "Tb", "share": 75}, "added_cations_1e14_per_cm2": {"Sc": 1.81, "Tb": 5.44}, "method": "Learned potentials made this structure. NEP89 quenched the two films, and PET-MAD relaxed them, and then, with every mass set to 25 u, melted the middle of the stack at 5000 K, held it at 3200 K for 4.5 ps, cooled it to 1400 K in 9 ps and then to 100 K, and relaxed it. r²SCAN in our DFT code at 500 eV (PAW, Γ point, dipole correction) then relaxed it for up to 12 steps, towards 0.12 eV/Å. Atoms tagged 0 stayed where the potentials put them, and those tagged 2 moved as one body. The undoped stacks' and crystalline oxides' values were calculated beforehand in our DFT code, with the same PAW files. A threshold shift is the vacuum step of a blank, which is the same stack with a layer of HfO₂, less this stack's. The learned potential is poor for open 4f shells, so it melted Y in place of Tb, and only the DFT relaxation tells the two apart. There Tb is trivalent, with its 4f electrons held in the core, so their levels are left out of the gap.", "check_against_measurements": "This method missed its check: for six elements, differences between mean shifts were 0.32 V off, where 0.25 was allowed and predicting no change gives 0.44. That supports a large change's direction, and not its size. The other quantities are unchecked. Measured with Sc alone, in other stacks: −0.05 V for a whole film of its oxide, with fixed charge taken out (Adachi et al., ECS Transactions 11(4), 157, 2007). No measured shift was compared for Tb.", "limits": "There is no silicon channel, gate metal or fixed charge, and the layer was put at the interface by hand. The potentials have no explicit long-range electrostatics. PET-MAD's energies favour large dipoles more than r²SCAN's do, so it probably exaggerates differences between layers. The slab's free faces can set its gap. The melt's height is fixed by an assumed volume for each oxide, which the added thickness mostly repeats.", "note": "This is one small glass. Its step scatters from glass to glass by 0.6 to 1.2 V, depending on the layer, so only the mean of many is a prediction. A state's shares are as our DFT code divides it among the atoms, and another division would give other shares.", "caution": "Some of these results are doubtful; see the notes after them.", "zero_of_the_shifts": "The blank only adds HfO₂ to HfO₂, which should shift nothing, yet its vacuum step lies 0.26 ± 0.05 V from that of the stack with no layer, for an unknown cause. So the zero of these shifts is unsure by about that much, and those from the blank were mostly more negative than the measured ones. This layer's mean shift is negative from the blank and positive from the stack with no layer, so the calculation doesn't show which way it moves a threshold.", "threshold_shift_of_all_cells_V": {"mean": -0.254, "standard_error": 0.078, "cells": 127, "mean_from_the_stack_with_no_layer": 0.014}, "r2SCAN": {"vacuum_step_hafnia_less_silica_eV": -1.439, "slab_gap_eV": 4.079, "highest_filled_state_shares": {"O": 0.95, "Si": 0.0, "Hf": 0.04, "Sc": 0.0, "Tb": 0.01}, "lowest_empty_state_shares": {"O": 0.41, "Si": 0.0, "Hf": 0.59, "Sc": 0.0, "Tb": 0.01}, "threshold_shift_V": -0.457, "largest_force_left_eV_per_angstrom": 0.111, "dopants": {"Sc": {"effective_coordination_number": 4.25, "oxygen_bond_angstrom": 2.035, "share_of_its_oxygens_on_Si": 0.7, "share_of_its_oxygens_on_Hf": 0.3}, "Tb": {"effective_coordination_number": 6.42, "oxygen_bond_angstrom": 2.353, "share_of_its_oxygens_on_Si": 0.38, "share_of_its_oxygens_on_Hf": 0.72}}, "Si_O_Si_bridges": 41, "oxygens_on_one_Si": 14, "O_O_bonds": 0}, "structure_from_the_learned_potentials": {"cell_angstrom": [10.5, 10.5, 29.0], "elements": "O O O O Si Si O Si Si Si Si O O Si O O O O Si O O O Si O O O Si Si O Si Si Si Si O O O O Si O O O Si O Si O O O O Si O O O O O O Si Si O Si O O O O O Si O O O O Si O O Hf O O O O O O O O O O O O O O Hf O Hf O Hf O O Hf O O O O O Hf Hf O Hf O O O O O Hf O Hf Hf Hf O Hf O Hf O Hf O O O O O O Hf Hf Hf O Hf O O O Hf Hf Hf O O O O Hf Hf O Sc O O O O O Sc Tb Tb O O O O Tb Tb O O Tb Tb O", "tags": "11100110101111110100100100100100010101110111101110000011010011101010010111211112112221122211221212112121222222211222121212121112221211212112111211111111111111111111", "positions_angstrom": [[0.366, 3.075, 13.309], [1.709, 5.215, 14.062], [6.091, 4.073, 17.764], [1.158, 9.436, 7.265], [10.282, 9.322, 8.072], [3.758, 9.374, 13.938], [8.887, 1.055, 13.032], [3.871, 9.848, 6.58], [1.696, 3.946, 12.859], [7.702, 5.45, 6.531], [3.931, 0.169, 9.508], [5.012, 8.782, 12.987], [0.848, 6.78, 10.038], [8.305, 8.153, 12.778], [7.393, 0.225, 15.219], [8.801, 4.807, 12.217], [6.388, 6.367, 6.332], [0.748, 0.728, 12.329], [8.786, 3.986, 8.924], [4.925, 8.612, 6.41], [10.267, 4.461, 9.348], [4.45, 1.598, 8.901], [5.206, 7.167, 7.093], [6.198, 0.731, 12.828], [5.641, 7.363, 8.658], [8.546, 9.056, 5.492], [1.942, 10.327, 11.8], [4.771, 2.083, 7.388], [7.656, 3.997, 5.797], [1.124, 5.174, 9.873], [1.164, 9.407, 5.654], [3.706, 4.853, 7.988], [9.131, 0.048, 5.895], [4.864, 4.926, 9.141], [3.899, 6.18, 7.052], [7.857, 3.548, 10.18], [9.299, 10.493, 7.524], [7.483, 4.653, 11.331], [7.396, 6.93, 13.283], [3.106, 10.413, 12.894], [9.624, 7.906, 7.611], [0.262, 8.093, 10.74], [0.751, 4.725, 17.5], [7.478, 1.111, 13.83], [5.087, 10.11, 10.58], [0.422, 7.996, 5.246], [1.475, 4.639, 11.381], [4.608, 6.742, 11.1], [5.5, 6.265, 9.857], [3.931, 3.467, 7.156], [6.352, 2.299, 7.256], [4.395, 0.877, 6.345], [0.125, 0.099, 5.188], [2.744, 9.601, 5.395], [2.586, 8.337, 14.454], [10.402, 1.503, 13.48], [9.46, 7.758, 5.975], [9.569, 7.669, 11.775], [7.792, 2.586, 6.602], [8.871, 6.288, 5.755], [7.336, 9.132, 11.877], [6.24, 4.441, 12.4], [6.976, 5.988, 10.516], [8.246, 1.367, 5.612], [5.873, 9.838, 11.991], [8.867, 2.793, 7.813], [3.08, 3.2, 12.985], [2.251, 5.004, 8.687], [7.91, 5.144, 8.137], [3.007, 5.278, 15.157], [3.472, 9.816, 8.167], [10.406, 9.259, 9.68], [2.184, 5.608, 18.624], [6.47, 4.877, 15.12], [1.501, 9.544, 23.809], [9.576, 5.888, 14.817], [7.767, 6.374, 17.237], [4.326, 10.137, 15.196], [3.573, 6.203, 20.178], [6.744, 6.046, 23.812], [3.072, 9.708, 20.197], [4.874, 2.405, 19.681], [1.816, 7.794, 21.992], [9.559, 9.549, 23.76], [9.556, 6.053, 23.767], [0.027, 1.131, 15.057], [0.657, 1.717, 19.136], [5.596, 0.796, 23.381], [4.346, 4.303, 21.799], [8.188, 6.049, 22.29], [2.661, 1.675, 17.549], [4.168, 8.105, 19.555], [4.346, 0.796, 21.794], [7.072, 4.298, 21.996], [4.365, 2.691, 17.544], [7.071, 0.797, 21.996], [7.551, 6.141, 20.205], [4.302, 6.056, 23.757], [5.348, 2.188, 15.868], [2.058, 7.699, 18.577], [5.6, 4.298, 23.384], [6.04, 0.854, 19.934], [7.07, 7.798, 21.999], [2.347, 8.388, 16.577], [1.819, 0.796, 21.992], [9.598, 0.798, 21.806], [9.558, 2.547, 23.761], [6.745, 9.548, 23.812], [1.817, 4.3, 21.987], [2.934, 9.545, 22.276], [4.303, 9.549, 23.749], [9.432, 0.722, 19.575], [1.994, 0.192, 18.76], [0.354, 0.796, 23.387], [9.597, 4.3, 21.807], [5.596, 7.797, 23.385], [3.917, 9.222, 17.692], [0.354, 4.297, 23.388], [0.918, 5.897, 20.115], [0.351, 7.795, 23.39], [7.59, 9.071, 17.328], [1.5, 6.042, 23.81], [8.322, 9.523, 20.132], [1.501, 2.55, 23.803], [5.556, 6.862, 18.583], [3.619, 4.308, 18.504], [5.776, 9.703, 16.564], [2.937, 6.048, 22.279], [8.186, 9.548, 22.288], [4.303, 2.548, 23.748], [9.666, 5.837, 16.803], [6.745, 2.547, 23.808], [5.83, 9.247, 19.744], [0.426, 9.745, 19.712], [8.188, 2.547, 22.287], [0.273, 7.73, 19.999], [2.935, 2.549, 22.274], [7.394, 2.658, 14.284], [7.828, 1.964, 20.019], [9.599, 7.794, 21.806], [1.181, 9.952, 17.071], [5.963, 6.004, 16.641], [7.495, 7.797, 19.02], [4.346, 7.796, 21.796], [5.484, 6.463, 12.834], [5.983, 0.877, 17.921], [0.393, 7.662, 16.087], [9.136, 1.069, 17.556], [4.217, 5.722, 14.178], [9.093, 3.845, 16.446], [8.168, 4.693, 14.069], [0.478, 7.278, 13.938], [7.384, 2.474, 16.675], [9.552, 7.374, 18.548], [5.561, 7.81, 15.931], [3.415, 3.855, 15.777], [9.206, 8.746, 14.011], [5.528, 4.789, 19.828], [5.01, 3.33, 14.075], [2.558, 0.284, 10.38], [2.84, 6.308, 16.43], [0.418, 2.499, 16.977], [9.394, 9.732, 16.144], [1.387, 8.754, 11.75]]}, "structure_after_r2SCAN": {"cell_angstrom": [10.5, 10.5, 29.0], "elements": "O O O O Si Si O Si Si Si Si O O Si O O O O Si O O O Si O O O Si Si O Si Si Si Si O O O O Si O O O Si O Si O O O O Si O O O O O O Si Si O Si O O O O O Si O O O O Si O O Hf O O O O O O O O O O O O O O Hf O Hf O Hf O O Hf O O O O O Hf Hf O Hf O O O O O Hf O Hf Hf Hf O Hf O Hf O Hf O O O O O O Hf Hf Hf O Hf O O O Hf Hf Hf O O O O Hf Hf O Sc O O O O O Sc Tb Tb O O O O Tb Tb O O Tb Tb O", "tags": "11100110101111110100100100100100010101110111101110000011010011101010010111211112112221122211221212112121222222211222121212121112221211212112111211111111111111111111", "positions_angstrom": [[0.326, 3.149, 13.182], [1.676, 5.261, 13.986], [6.097, 4.224, 17.54], [1.158, 9.436, 7.265], [10.282, 9.322, 8.072], [3.777, 9.47, 13.784], [8.858, 1.17, 12.833], [3.871, 9.848, 6.58], [1.666, 4.016, 12.778], [7.702, 5.45, 6.531], [3.92, 0.18, 9.476], [5.05, 8.874, 12.89], [0.843, 6.844, 9.916], [8.332, 8.237, 12.669], [7.389, 0.303, 15.025], [8.804, 4.86, 12.151], [6.388, 6.367, 6.332], [0.716, 0.786, 12.178], [8.786, 3.986, 8.924], [4.925, 8.612, 6.41], [10.266, 4.473, 9.326], [4.45, 1.598, 8.901], [5.206, 7.167, 7.093], [6.19, 0.829, 12.674], [5.641, 7.363, 8.658], [8.546, 9.056, 5.492], [1.917, 10.374, 11.696], [4.771, 2.083, 7.388], [7.656, 3.997, 5.797], [1.105, 5.231, 9.823], [1.164, 9.407, 5.654], [3.706, 4.853, 7.988], [9.131, 0.048, 5.895], [4.856, 4.934, 9.146], [3.899, 6.18, 7.052], [7.849, 3.552, 10.166], [9.299, 10.493, 7.524], [7.484, 4.7, 11.278], [7.42, 7.042, 13.201], [3.099, 10.501, 12.759], [9.624, 7.906, 7.611], [0.262, 8.126, 10.667], [0.764, 4.862, 17.28], [7.47, 1.215, 13.662], [5.082, 10.11, 10.501], [0.422, 7.996, 5.246], [1.452, 4.779, 11.346], [4.625, 6.785, 11.085], [5.502, 6.274, 9.849], [3.931, 3.467, 7.156], [6.352, 2.299, 7.256], [4.395, 0.877, 6.345], [0.125, 0.099, 5.188], [2.744, 9.601, 5.395], [2.639, 8.397, 14.277], [10.368, 1.577, 13.308], [9.46, 7.758, 5.975], [9.571, 7.681, 11.678], [7.792, 2.586, 6.602], [8.871, 6.288, 5.755], [7.372, 9.216, 11.759], [6.214, 4.502, 12.289], [7.002, 6.033, 10.454], [8.246, 1.367, 5.612], [5.907, 9.907, 11.883], [8.867, 2.793, 7.813], [3.022, 3.226, 12.86], [2.251, 5.004, 8.687], [7.91, 5.144, 8.137], [2.989, 5.354, 15.04], [3.472, 9.816, 8.167], [10.384, 9.33, 9.673], [2.2, 5.746, 18.415], [6.457, 5.018, 14.916], [1.548, 9.737, 23.567], [9.596, 6.075, 14.643], [7.796, 6.516, 17.022], [4.276, 10.269, 15.047], [3.581, 6.378, 19.955], [6.791, 6.238, 23.57], [3.115, 9.881, 19.973], [4.92, 2.553, 19.474], [1.863, 7.986, 21.75], [9.606, 9.741, 23.517], [9.602, 6.246, 23.524], [0.002, 1.19, 14.872], [0.69, 1.907, 18.898], [5.643, 0.989, 23.138], [4.393, 4.496, 21.557], [8.235, 6.242, 22.048], [2.689, 1.811, 17.346], [4.202, 8.265, 19.337], [4.393, 0.989, 21.552], [7.119, 4.491, 21.754], [4.377, 2.834, 17.365], [7.118, 0.99, 21.754], [7.626, 6.317, 19.964], [4.349, 6.249, 23.515], [5.356, 2.277, 15.699], [2.084, 7.853, 18.371], [5.647, 4.49, 23.142], [6.09, 1.006, 19.73], [7.117, 7.99, 21.756], [2.412, 8.532, 16.384], [1.866, 0.989, 21.75], [9.645, 0.99, 21.564], [9.605, 2.74, 23.519], [6.792, 9.74, 23.57], [1.864, 4.492, 21.744], [2.981, 9.738, 22.034], [4.35, 9.741, 23.507], [9.474, 0.922, 19.345], [2.027, 0.35, 18.543], [0.4, 0.988, 23.145], [9.644, 4.492, 21.565], [5.643, 7.99, 23.142], [3.947, 9.378, 17.51], [0.401, 4.489, 23.146], [0.904, 6.062, 19.876], [0.398, 7.987, 23.148], [7.585, 9.202, 17.118], [1.547, 6.235, 23.568], [8.34, 9.74, 19.893], [1.548, 2.742, 23.561], [5.584, 7.016, 18.375], [3.629, 4.446, 18.348], [5.802, 9.874, 16.353], [2.984, 6.24, 22.037], [8.233, 9.74, 22.046], [4.35, 2.741, 23.506], [9.706, 6.014, 16.606], [6.792, 2.74, 23.566], [5.87, 9.391, 19.534], [0.452, 9.938, 19.492], [8.235, 2.74, 22.044], [0.317, 7.906, 19.753], [2.982, 2.742, 22.032], [7.394, 2.747, 14.148], [7.867, 2.171, 19.776], [9.646, 7.987, 21.564], [1.231, 10.084, 16.857], [5.997, 6.161, 16.437], [7.514, 7.989, 18.815], [4.392, 7.988, 21.554], [5.523, 6.539, 12.805], [6.026, 1.006, 17.733], [0.46, 7.784, 15.909], [9.171, 1.226, 17.334], [4.173, 5.774, 14.036], [9.099, 4.023, 16.141], [8.239, 4.749, 14.024], [0.551, 7.385, 13.748], [7.406, 2.606, 16.508], [9.586, 7.617, 18.295], [5.537, 7.958, 15.726], [3.384, 3.932, 15.655], [9.262, 8.876, 13.848], [5.58, 4.959, 19.609], [4.982, 3.404, 13.894], [2.518, 0.32, 10.28], [2.873, 6.421, 16.284], [0.476, 2.637, 16.726], [9.448, 9.816, 15.978], [1.386, 8.787, 11.686]]}, "notes_on_the_results": {"known_limit": "Where our DFT code holds a lanthanide's 4f shell in the core, it uses pslibrary's PAW files with an added f projector. That projector was set by agreement with VASP, so a repeat in VASP isn't wholly independent. "}, "run_times": ["melt and quench of 2 cells with the learned potential PET-MAD, 64 runs (164 atoms): 1,965 to 4,419 s each on 4 vCPUs (AMD EPYC, Intel Xeon).", "r²SCAN relaxation in our DFT code, 128 runs (164 atoms): 109 to 863 s each on 16 vCPUs (AMD EPYC, Intel Xeon).", "HSE06 single point in our DFT code, 4 runs (164 atoms): 542 to 845 s each on 16 vCPUs (AMD EPYC, Intel Xeon)."]}